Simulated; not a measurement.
{"formula": "Fe2Pt", "space_group": "P6_3/mmc", "property": "orbital make-up of the electronic states", "method": {"name": "r²SCAN, with Löwdin's projections of the states", "program": "our DFT code", "known_error": "In our tests on 61 crystals, our DFT code and VASP agreed within 0.05 eV on a centre and 1 point on a share nine times in ten, but another choice of orbitals often changes a share by 10 to 60% of itself, and typically moves a centre by 0.1 eV, or by 0.3 for an early metal's d and 0.7 for a metal's p."}, "notes": ["Our DFT code projects the states on free atoms' orbitals, made orthogonal by Löwdin's method, and our own script averages over energy, so counts and shares are approximate.", "A shell's centre is the mean energy of the middle 80% of its filled states, over all its element's atoms, and its marks are the means around their 10% and 90% points. Its count includes its share of the bonds, so a formally empty shell has one too.", "Energies are from the Fermi level, and states are counted down to −12 eV. A shell may have gaps between its marks, so its centre is a mean and needn't be a level. Weight in a distant band can pull a mark far out, and the centre too.", "Densities of states are of both spins, and are converged to about 5%, except beside narrow peaks and in dips. Those at the Fermi level are averaged over about 0.1 eV, so beside a steep edge they take in its tail.", "The rest of the states lies in shells that aren't named, such as most elements' outer s, or in no orbital, as between the atoms. Most metals' empty p shells aren't projected on, so their neighbours' counts and shares take in part of that weight.", "These states are calculated without spin–orbit coupling, which would split Pt 5d.", "The remaining notes are on the crystal's structure and ground state.", "r²SCAN puts the magnetic metals Cr, Fe and Co too low in energy beside many of their compounds, so one that has been made can seem unstable, most of all where that element is among its competing phases.", "r²SCAN can give a metal moments that are too large, or that the real one lacks, and can choose the wrong order."], "structure": {"cell": {"a": 4.805, "c": 7.772}, "sites": [["Fe", "2a", 0, 0, 0], ["Fe", "6h", 0.1683, 0.3366, 0.25], ["Pt", "4f", "1/3", "2/3", 0.5603]], "relaxed_in": "r²SCAN", "starting_structure": "a calculated one from the Alexandria database"}, "values": {"filled_shells": {"Fe 3d": {"electrons_per_atom": 6.7, "centre_eV": -2.63, "lower_mark_eV": -5.0, "upper_mark_eV": -0.7}, "Pt 5d": {"electrons_per_atom": 9.0, "centre_eV": -3.45, "lower_mark_eV": -5.5, "upper_mark_eV": -1.2}}, "states_at_the_fermi_level_per_eV_per_atom": 0.51, "mean_states_per_eV_per_atom_in_ranges_from_the_fermi_level": {"−1.5 to 0 eV": 1.29, "−0.3 to 0 eV": 0.76, "0 to 0.3 eV": 0.48, "0 to 1.5 eV": 0.58}, "shares_at_the_fermi_level_percent": {"Fe 3d": 65, "Pt 5d": 17, "the rest": 17}, "states_at_the_fermi_level_per_eV_per_atom_of_its_element": {"Fe 3d": 0.5, "Pt 5d": 0.27}}, "ground_state": {"method": "r²SCAN", "program": "our DFT code", "energy_above_hull_meV_per_atom": 121, "magnetic_order": "ferromagnetic"}, "notes_on_the_results": {"notes": ["Within 1.5 eV of the Fermi level the density of states, per eV and atom and averaged over about 0.1 eV, is highest (1.97) at −1.25 eV. Within 1.5 eV of the Fermi level it is lowest (0.34) at +0.50 eV.", "The remaining notes are on the crystal's structure and ground state.", "Another structure of this formula, one from Alexandria in space group I4_1/amd, lies 86 meV per atom below the crystal."]}, "run_times": {"this_property": ["Our DFT code, r²SCAN single point with density of states (12 atoms, 405 k-points, 2,304-point k-mesh for the density of states, spin-polarised): 43 s on 16 vCPUs (Intel Xeon)."]}}